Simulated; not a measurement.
{"formula": "SnSb", "space_group": "Fm-3m", "property": "surface energy and work function", "of": {"face": "(1 1 1)", "termination": "half a plane of Sn, with Sb at 1.76 Å beneath it as cut"}, "method": {"name": "r²SCAN+rVV10 on a slab", "program": "dft", "known_error": "In our r²SCAN tests, work functions were 0.2 eV too low on average and up to 0.7 (37 faces of 16 crystals), and five elements' mean surface energies within 21% of measurement; compounds' are untested."}, "notes": ["The surface stress is rough: in our test on one face of a metal, it went from 0.8 to 1.9 N/m with the mesh and the thickness.", "The cut leaves half of one plane on each side, and a face that ends in a whole plane can have very different values.", "The cut breaks 18.6 Sn–Sb (3.05 Å) bonds per nm², for the two new faces together.", "The slab is bare and stoichiometric. A learned potential (PET-OMat) chose its cut and starting positions, from which r²SCAN+rVV10 relaxed it, with its middle held. A reconstruction may have been missed, and no other thickness was tried.", "The values leave out spin–orbit coupling.", "The remaining notes are on the crystal's structure and ground state.", "A real form can lie above another if it is made at high pressure or temperature. DFT can also misrank two forms, as r²SCAN puts rutile above anatase, and hcp Co above bcc."], "values": {"surface_energy_J_per_m2": 0.72, "work_function_eV": 4.45, "tensile_surface_stress_averaged_over_directions_N_per_m": 0.8, "outer_atoms_move_out_from_slab_middle_A": {"Sn": -0.09}}, "structure": {"cell": {"a": 6.104}, "sites": [["Sn", "4a", 0, 0, 0], ["Sb", "4b", 0.5, 0.5, 0.5]], "relaxed_in": "r²SCAN+rVV10", "starting_structure": "a calculated one from the Materials Project", "slab": {"atoms": 16, "thickness_A": 14.1, "surface_cell": {"a": 4.32, "b": 7.48, "gamma": 90.0}}}, "ground_state": {"method": "r²SCAN+rVV10", "program": "dft", "energy_above_hull_meV_per_atom": 6, "magnetic_order": "none"}, "notes_on_the_results": {"notes": ["Another cut of this face gives 0.7 J/m², as the mean of its two sides.", "The remaining notes are on the crystal's structure and ground state.", "The crystal lies 6 meV per atom above another structure of this formula, one built by analogy with a form of GeAs, in space group C2/m."]}, "run_times": {"this_property": ["The learned potential PET-OMat, first guess at the structure, which DFT may not use (2 atoms): 7 s on 4 vCPUs (AMD EPYC).", "The learned potential PET-OMat, screening and relaxations of candidate slabs, 3 runs (at most 112 atoms): from 21 s (1 face) to 52 s (8 faces) on 16 vCPUs, summing to 1.7 min.", "r²SCAN+rVV10 relaxation in a fixed cell, 5 runs (cell with vacuum): from 8 s (10 atoms, 81 k-points, 5 steps) to 57 s (28 atoms, 30 k-points, 7 steps) on 16 vCPUs (AMD EPYC), summing to 1.9 min.", "r²SCAN+rVV10 single point, 7 runs: from 17 s (2 atoms, 3,211 k-points) to 56 s (4 atoms, 1,976 k-points) on 4 vCPUs (AMD EPYC), summing to 3.6 min.", "r²SCAN+rVV10 single point, 3 runs (cell with vacuum): from 14 s (14 atoms, 117 k-points) to 36 s (28 atoms, 63 k-points) on 16 vCPUs (AMD EPYC), summing to 71 s.", "Together these used 92 vCPU-minutes.", "These runs were for 5 cuts of its faces together."]}}